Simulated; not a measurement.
{"formula": "DyIrGe", "space_group": "Pnma", "property": "orbital make-up of the electronic states", "method": {"name": "r²SCAN, with Löwdin's projections of the states", "program": "our DFT code", "known_error": "In our tests on 61 crystals, our DFT code and VASP agreed within 0.05 eV on a centre and 1 point on a share nine times in ten, but another choice of orbitals often changes a share by 10 to 60% of itself, and typically moves a centre by 0.1 eV, or by 0.3 for an early metal's d and 0.7 for a metal's p."}, "notes": ["Our DFT code projects the states on free atoms' orbitals, made orthogonal by Löwdin's method, and our own script averages over energy, so counts and shares are approximate.", "A shell's centre is the mean energy of the middle 80% of its filled states, over all its element's atoms, and its marks are the means around their 10% and 90% points. Its count includes its share of the bonds, so a formally empty shell has one too.", "Energies are from the Fermi level, and states are counted down to −12 eV, or −17 for Dy 5d, Ge 4s and Ge 4p. A shell may have gaps between its marks, so its centre is a mean and needn't be a level. Weight in a distant band can pull a mark far out, and the centre too.", "Densities of states are of both spins, and are converged to about 5%, except beside narrow peaks and in dips. Those at the Fermi level are averaged over about 0.1 eV, so beside a steep edge they take in its tail.", "The rest of the states lies in shells that aren't named, such as most elements' outer s, or in no orbital, as between the atoms. Most metals' empty p shells aren't projected on, so their neighbours' counts and shares take in part of that weight.", "The d shell of Dy is wide enough to take in part of the neighbours' states, so its weight in the filled states and at the Fermi level can be too high.", "These states are calculated without spin–orbit coupling, which would split Ir 5d.", "The remaining notes are on the crystal's structure and ground state.", "Dy is calculated as trivalent, with its 4f electrons held in the core, so their moment and levels are left out. Its PAW file is pslibrary's, regenerated with an added f projector that was set by agreement with VASP.", "The ground state's values with spin–orbit coupling are our DFT code's without it, plus the changes that VASP finds in r²SCAN, since our DFT code can't add it with our PAW files that hold 4f electrons in the core."], "values": {"filled_shells": {"Dy 5d": {"electrons_per_atom": 2.2, "centre_eV": -2.79, "lower_mark_eV": -7.7, "upper_mark_eV": -0.5}, "Ir 5d": {"electrons_per_atom": 8.0, "centre_eV": -2.91, "lower_mark_eV": -4.8, "upper_mark_eV": -1.2}, "Ge 4s": {"electrons_per_atom": 1.3, "centre_eV": -9.47, "lower_mark_eV": -10.5, "upper_mark_eV": -4.8}, "Ge 4p": {"electrons_per_atom": 2.9, "centre_eV": -3.63, "lower_mark_eV": -5.7, "upper_mark_eV": -0.8}}, "states_at_the_fermi_level_per_eV_per_atom": 0.32, "mean_states_per_eV_per_atom_in_ranges_from_the_fermi_level": {"−1.5 to 0 eV": 0.57, "−0.3 to 0 eV": 0.39, "0 to 0.3 eV": 0.33, "0 to 1.5 eV": 0.44}, "shares_at_the_fermi_level_percent": {"Dy 5d": 35, "Ir 5d": 32, "Ge 4p": 22, "Ge 4s": 3, "the rest": 8}, "states_at_the_fermi_level_per_eV_per_atom_of_its_element": {"Dy 5d": 0.34, "Ir 5d": 0.31, "Ge 4s": 0.027, "Ge 4p": 0.21}}, "structure": {"cell": {"a": 6.861, "b": 4.289, "c": 7.561}, "sites": [["Dy", "4c", 0.0034, 0.25, 0.1922], ["Ir", "4c", 0.1598, 0.25, 0.5657], ["Ge", "4c", 0.2929, 0.25, 0.8904]], "relaxed_in": "r²SCAN", "starting_structure": "a calculated one from the Materials Project"}, "ground_state": {"method": "r²SCAN", "program": "our DFT code", "energy_above_hull_meV_per_atom": 0, "magnetic_order_without_4f_moments": "none"}, "notes_on_the_results": {"notes": ["Within 1.5 eV of the Fermi level the density of states, per eV and atom and averaged over about 0.1 eV, is highest (0.81) at −0.85 eV. Within 1.5 eV of the Fermi level it is lowest (0.32) at +0.25 eV."]}, "run_times": {"this_property": ["Our DFT code, r²SCAN single point with density of states (12 atoms, 200 k-points, 1,350-point k-mesh for the density of states): 36 s on 16 vCPUs (AMD EPYC)."]}}